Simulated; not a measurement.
{"formula": "La2MgPt4Sn3", "space_group": "P-4m2", "property": "optical response and colour of a metal", "method": {"name": "r²SCAN", "program": "dft", "known_error": "In our tests on 21 metals, its reflectance near 633 nm missed the measured one by 4 percentage points in the median, but by 19 to 28 in copper, TiN and AuAl₂, and in an earlier test by 38 in VN."}, "notes": ["The spectrum is that of independent particles, without local fields or spin–orbit coupling. The free electrons' damping isn't calculated, but taken as 0.1 eV. The transitions between bands are smeared by 0.1 eV, and their lifetimes, which would smooth peaks and dips, are left out.", "A reflectance is a flat surface's at normal incidence, and the colour is that of its mirror reflection in daylight. They and ε are means over polarisations. The film is free-standing and has that mean ε, and the sunlight is AM1.5G. The sphere is far smaller than the wavelength, and a value for a range is a mean over photon energy. The dip is the lowest clear local minimum from 390 to 750 nm, and its place is only rough.", "r²SCAN misplaces the f levels of La, so the transitions from or to them are unreliable.", "The lowest plasmon is taken as the first energy at which ε₁ rises through zero with an ε₂ under 2, or under 5 if that zero is sharp. The strongest peak of energy loss can lie far higher. Over 8 eV ε₁ often grazes zero, so the plasmon can be many eV wide, and another zero could have counted. Its energy hasn't been tested against measurement."], "structure": {"cell": {"a": 4.576, "c": 10.713}, "sites": [["La", "2g", 0, 0.5, 0.2571], ["Mg", "1a", 0, 0, 0], ["Pt", "1c", 0.5, 0.5, 0.5], ["Pt", "1d", 0, 0, 0.5], ["Pt", "2g", 0, 0.5, 0.8708], ["Sn", "1b", 0.5, 0.5, 0], ["Sn", "2g", 0, 0.5, 0.6282]], "relaxed_in": "r²SCAN", "starting_structure": "a calculated one from the Alexandria database"}, "values": {"unscreened_plasma_energy_of_free_electrons_eV": 3.68, "least_unscreened_plasma_energy_over_polarisations_eV": 2.38, "polarisation_of_plasmon_and_onset": "across c", "lowest_plasmon_eV": 12.12, "interband_onset_eV": null, "reflectance_percent": {"450 nm": 35, "550 nm": 50, "633 nm": 50, "650 nm": 51}, "permittivity_at_633_nm": {"ε1": -1.6, "ε2": 13}, "dip_in_reflectance": {"wavelength_nm": 420, "reflectance_percent": 34}, "interband_ε2": {"0.5 eV": 87, "0.75 eV": 49, "1 eV": 23, "1.25 eV": 17, "1.5 eV": 16, "2 eV": 12, "3 eV": 8.6, "5 eV": 7.5}, "plasmonic_quality_−ε1/ε2_at_633_nm": 0.13, "colour_CIELAB": {"L*": 75, "a*": -4, "b*": 14, "C*": 14}, "sunlight_absorbed_by_an_opaque_piece_percent": 43, "daylight_through_a_10_nm_film_percent": 35, "width_of_hyperbolic_range_eV": 0.0, "absorption_of_a_small_sphere_in_water_um2_per_um3": {"400 to 700 nm": 22, "700 to 1350 nm": 7.5}, "mean_interband_ε2_from_800_to_2500_nm": 34}, "ground_state": {"method": "r²SCAN", "program": "dft", "energy_above_hull_meV_per_atom": 44, "magnetic_order": "none"}, "notes_on_the_results": {"notes": ["The free electrons' plasma energy is 3.68 eV (4.2 across c and 2.4 along c). The plasmon is given for light polarised across c, where the crystal conducts best. That polarisation's ε₁ first rises through zero at 1.90 eV, but with an ε₂ of 13 that is too damped to count as a plasmon. The lowest zero that is sharp, or has little loss, is the plasmon at 12.12 eV.", "Up to 8 eV, the mean ε₂ of the transitions between bands has a local peak of 12 at 3.3 eV. For light polarised across c, the ε₂ of the transitions between bands is already over 1 at 0.3 eV, the lowest energy that is looked at, so no onset is given. A clear window, in which it stays under 1 just above the plasmon, is looked for only where the plasmon lies under 5 eV.", "At 633 nm, by axis, ε is 0.68 + 13i across c and −6.1 + 12i along c. Depending on the polarisation, it reflects 45% across c and 58% along c, a contrast of 13 points.", "Between 0.5 and 5 eV, a small sphere of it in water absorbs with its most prominent peak at 2.64 eV, where its cross-section for each volume is 29 μm² per μm³ and ε is −0.59 + 7.1i for the polarisation that absorbs most. By 5 eV that cross-section has risen further, to 61. The sphere's plasmon needs ε₁ near −3.5 and a small ε₂.", "From 4.13 eV to 4.77 eV, ε₁ is negative for one polarisation and positive for another, and that is the widest of several such stretches. But to count as hyperbolic it has to be larger in size than ε₂ in both, and no such range is 0.05 eV wide. Within that stretch it comes nearest at 4.30 eV, where ε is −1.1 + 9.5i across c and 1.1 + 9.1i along c."]}, "run_times": {"this_property": ["r²SCAN single point with independent-particle optics (10 atoms, 256 k-points, 128-point k-mesh for the optics, 185 bands, k·p interpolation between the k-points): 2.8 min on 4 vCPUs (AMD EPYC)."]}}